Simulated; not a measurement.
{"formula": "PdAu2Al6", "space_group": "Immm", "property": "Mössbauer parameters", "of": {"nucleus": "197Au"}, "method": {"name": "r²SCAN", "program": "dft", "known_error": "Those of linear gold(I) were 11 to 38% too small, and those of square-planar gold(III) up to 1.9 mm/s off, most of all where the measured one is near zero."}, "notes": ["Spin–orbit coupling is left out, which can move the gradients at and beside Au. In our tests it moved some heavy elements' by next to nothing, and Bi's in Bi₂Se₃ by over half.", "The line was fitted to shifts from −1.47 to +2.45 mm/s, so one outside that range may be further off."], "values": {"sites": {"Au": {"isomer_shift_mm_per_s": null, "quadrupole_splitting_mm_per_s": 0.12, "Vzz_1e21_V_per_m2": 1.1, "asymmetry": 0.23, "Vzz_axis": "along c"}}}, "structure": {"cell": {"a": 4.224, "b": 5.978, "c": 12.688}, "sites": [["Pd", "2a", 0, 0, 0], ["Au", "4i", 0, 0, 0.3334], ["Al", "4h", 0, 0.2591, 0.5], ["Al", "8l", 0, 0.2452, 0.1632]], "relaxed_in": "r²SCAN", "starting_structure": "a calculated one from the Alexandria database"}, "ground_state": {"method": "r²SCAN", "program": "dft", "energy_above_hull_meV_per_atom": 4, "magnetic_order": "none"}, "notes_on_the_results": {"notes": ["The parameters are for atoms at rest. Velocities are for the γ ray of 77.3 keV. The splitting has the sign of eQVzz, for the ground level's tabulated quadrupole moment Q of +547 mb (Stone, IAEA, INDC(NDS)-0833, 2021).", "At Au the isomer shift comes out as +5.86 mm/s.", "At Au, a coarser mesh of k-points changes the quadrupole splitting by 0.01 mm/s.", "By Löwdin's projections in the DFT code, Au's d orbitals hold 9.50 electrons, and dxy + dx²−y² − (dxz + dyz)/2 − dz² is 0.00, with z along the axis of Vzz. These counts move charge from anions to cations, so they compare only between sites with like neighbours, and to about 0.03 electron. A positive imbalance makes Vzz more positive, but uneven p orbitals, which aren't counted, often outweigh it.", "The isomer shift is against a source in Pt, from the density at the nucleus by a straight line that is fitted to the measured shifts of 12 sites. It misses those by nearly a fifth of their range, so the shift isn't given as a value."]}, "run_times": {"this_property": ["r²SCAN single point with electric field gradients (9 atoms, 2,560 k-points): 61 s on 4 vCPUs (Intel Xeon).", "r²SCAN single point with electric field gradients on a coarser k-mesh as a check (9 atoms, 1,125 k-points): 77 s on 4 vCPUs (Intel Xeon).", "r²SCAN single point (9 atoms, 540 k-points): 15 s on 4 vCPUs (AMD EPYC).", "Together these used 10 vCPU-minutes."]}}